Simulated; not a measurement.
{"material": "amorphous SiO₂/largely crystalline HfO₂ with an oxide layer of 75% Zr and 25% Na", "family": "dipole layers between amorphous silica and largely crystalline hafnia", "design": {"dopant": "Zr", "codopant": "Na", "share": 25}, "added_cations_1e14_per_cm2": {"Na": 1.81, "Zr": 5.44}, "method": "Learned potentials made this structure. NEP89 quenched the two films, and PET-MAD relaxed them, and then, with every mass set to 25 u, melted the middle of the stack at 5000 K, held it at 3200 K for 4.5 ps, cooled it to 1400 K in 9 ps and then to 100 K, and relaxed it. r²SCAN at 500 eV (PAW, Γ point, dipole correction) then relaxed it for up to 12 steps, towards 0.12 eV/Å. Atoms tagged 0 stayed where the potentials put them, and those tagged 2 moved as one body. The undoped stacks' and crystalline oxides' values were calculated beforehand in the DFT code, with the same PAW files. A threshold shift is the vacuum step of a blank, which is the same stack with a layer of HfO₂, less this stack's.", "check_against_measurements": "This method missed its check: for six elements, differences between mean shifts were 0.32 V off, where 0.25 was allowed and predicting no change gives 0.44. That supports a large change's direction, and not its size. The other quantities are unchecked. No measured shift was compared for Na. No measured shift was compared for Zr.", "limits": "There is no silicon channel, gate metal or fixed charge, and the layer was put at the interface by hand. The potentials have no explicit long-range electrostatics. PET-MAD's energies favour large dipoles more than r²SCAN's do, so it probably exaggerates differences between layers. The slab's free faces can set its gap. The melt's height is fixed by an assumed volume for each oxide, which the added thickness mostly repeats.", "note": "This is one small glass. Its step scatters from glass to glass by 0.6 to 1.2 V, depending on the layer, so only the mean of many is a prediction. A state's shares are as the DFT code divides it among the atoms, and another division would give other shares.", "zero_of_the_shifts": "The blank only adds HfO₂ to HfO₂, which should shift nothing, yet its vacuum step lies 0.26 ± 0.05 V from that of the stack with no layer, for an unknown cause. So the zero of these shifts is unsure by about that much, and those from the blank were mostly more negative than the measured ones.", "threshold_shift_of_all_cells_V": {"mean": -0.462, "standard_error": 0.076, "cells": 128, "mean_from_the_stack_with_no_layer": -0.198}, "r2SCAN": {"vacuum_step_hafnia_less_silica_eV": -0.326, "slab_gap_eV": 4.069, "highest_filled_state_shares": {"O": 0.96, "Si": 0.01, "Hf": 0.02, "Zr": 0.01, "Na": 0.0}, "lowest_empty_state_shares": {"O": 0.29, "Si": 0.01, "Hf": 0.03, "Zr": 0.66, "Na": 0.0}, "threshold_shift_V": -1.451, "largest_force_left_eV_per_angstrom": 0.115, "dopants": {"Na": {"effective_coordination_number": 5.5, "oxygen_bond_angstrom": 2.542, "share_of_its_oxygens_on_Si": 0.58, "share_of_its_oxygens_on_Hf": 0.5}, "Zr": {"effective_coordination_number": 5.32, "oxygen_bond_angstrom": 2.093, "share_of_its_oxygens_on_Si": 0.44, "share_of_its_oxygens_on_Hf": 0.7}}, "Si_O_Si_bridges": 39, "oxygens_on_one_Si": 18, "O_O_bonds": 0}, "structure_from_the_learned_potentials": {"cell_angstrom": [10.5, 10.5, 30.0], "elements": "O O Si O Si Si Si O O O O Si O O O O O O O Si O Si O Si O Si Si O O Si O Si O O O O O Si O O Si O Si Si O O Si O O O O Si Si O O O Si O Si O O O O O O O O Si O Si Si O O O O O Hf O O Hf Hf Hf O O Hf O O O O O Hf O O Hf Hf Hf Hf O O O O O Hf O Hf O O O Hf O O O O O O O Hf Hf Hf Hf Hf O Hf Hf O O O O O O Hf O O Hf O O O Hf O O Hf O O O O O O Zr O O O Na Zr O O O O Zr O O O Zr Zr Zr Na", "tags": "101011100100100101101010100100100100001110111010000001001110011101100010112121111111211222211212121111211221211222221111112121111111211112211111111111111111111111111", "positions_angstrom": [[2.621, 1.05, 12.822], [4.858, 1.587, 7.937], [5.055, 6.932, 9.795], [4.294, 5.002, 7.016], [2.458, 0.52, 14.381], [2.737, 0.416, 11.358], [6.747, 1.222, 14.457], [9.667, 4.363, 6.42], [8.791, 8.791, 8.563], [0.996, 3.832, 14.101], [9.619, 6.216, 8.083], [8.195, 3.984, 7.041], [4.288, 6.218, 11.02], [8.882, 0.385, 5.469], [7.023, 5.058, 6.685], [10.178, 2.776, 10.381], [2.601, 3.229, 6.204], [5.008, 6.636, 15.101], [10.015, 1.2, 12.528], [2.325, 1.642, 6.305], [1.634, 6.475, 14.252], [7.65, 1.052, 6.315], [5.765, 1.964, 13.436], [9.894, 7.629, 8.82], [5.777, 8.632, 13.002], [5.708, 5.776, 7.272], [1.197, 8.036, 6.544], [0.571, 5.678, 12.1], [0.794, 8.129, 8.141], [0.125, 5.529, 6.99], [5.789, 8.208, 10.425], [8.999, 10.402, 8.569], [2.305, 1.253, 7.908], [4.796, 3.689, 11.244], [0.942, 1.291, 5.562], [7.701, 0.554, 7.867], [5.988, 5.991, 8.86], [3.509, 1.893, 8.815], [5.908, 0.141, 11.196], [8.974, 9.737, 15.488], [4.488, 4.988, 12.121], [0.524, 9.231, 5.691], [5.249, 9.247, 11.565], [6.143, 5.553, 14.721], [2.613, 1.735, 15.42], [8.339, 3.732, 8.638], [1.53, 5.146, 13.346], [3.242, 3.494, 8.824], [4.696, 9.592, 7.381], [5.389, 7.23, 6.611], [7.774, 2.646, 6.262], [4.857, 0.524, 6.68], [4.173, 8.086, 7.288], [8.865, 5.13, 10.86], [3.883, 7.493, 8.782], [3.593, 0.827, 5.696], [8.779, 3.638, 10.208], [2.173, 6.324, 18.278], [9.677, 6.344, 11.581], [1.544, 5.079, 7.65], [6.196, 0.616, 5.781], [7.637, 2.802, 10.972], [3.656, 1.355, 10.34], [10.209, 7.364, 10.381], [0.556, 6.672, 5.923], [9.238, 0.366, 10.087], [5.748, 5.256, 13.123], [10.387, 0.167, 6.049], [2.803, 8.039, 6.428], [2.924, 4.26, 7.419], [10.308, 1.235, 10.962], [10.269, 0.291, 7.659], [4.951, 2.772, 21.275], [8.416, 0.974, 21.703], [6.028, 4.521, 22.707], [3.067, 7.869, 16.424], [1.753, 6.267, 23.684], [7.992, 2.174, 14.99], [0.308, 0.816, 20.243], [1.273, 6.285, 20.043], [3.938, 7.649, 18.239], [3.714, 4.359, 18.044], [6.086, 0.794, 15.863], [8.422, 8.062, 21.738], [9.438, 1.018, 23.462], [3.012, 4.42, 19.954], [0.326, 8.135, 20.151], [6.026, 1.02, 22.715], [8.224, 2.768, 23.809], [3.082, 8.019, 23.646], [6.916, 6.273, 22.089], [1.83, 9.84, 17.963], [6.133, 4.187, 15.558], [1.753, 9.764, 23.688], [4.053, 8.038, 21.864], [6.916, 2.769, 22.09], [1.361, 2.682, 19.919], [8.222, 6.262, 23.805], [7.631, 0.094, 13.59], [0.4, 4.527, 20.428], [7.592, 1.184, 17.89], [9.772, 6.18, 18.828], [9.44, 4.519, 23.449], [9.429, 9.903, 18.203], [6.823, 2.894, 16.939], [3.078, 1.016, 23.635], [0.001, 2.76, 22.746], [4.87, 5.981, 18.203], [6.916, 9.77, 22.093], [8.435, 4.493, 21.732], [2.429, 6.321, 21.783], [8.222, 9.764, 23.815], [0.0, 6.266, 22.748], [0.0, 9.764, 22.757], [6.026, 8.02, 22.716], [0.713, 4.514, 24.522], [4.007, 4.504, 21.792], [3.993, 1.036, 21.776], [9.562, 0.92, 14.441], [8.869, 4.423, 19.701], [1.616, 6.39, 16.209], [7.6, 6.283, 20.164], [9.438, 8.019, 23.458], [8.75, 7.939, 19.664], [3.08, 4.52, 23.634], [3.101, 8.154, 19.969], [9.891, 2.748, 19.059], [2.513, 9.741, 21.854], [4.981, 9.777, 21.257], [2.915, 1.014, 19.965], [4.708, 8.557, 15.396], [4.934, 6.28, 21.282], [0.713, 1.019, 24.531], [8.776, 1.082, 19.623], [3.606, 9.915, 14.533], [2.766, 4.668, 16.265], [0.981, 10.305, 14.648], [1.752, 2.765, 23.682], [0.712, 8.013, 24.529], [7.585, 9.706, 19.967], [1.634, 9.849, 19.963], [0.014, 7.681, 16.506], [7.547, 2.774, 20.11], [2.43, 2.753, 21.813], [3.021, 4.878, 12.759], [5.2, 9.074, 17.437], [0.044, 5.012, 16.394], [1.25, 3.15, 16.05], [6.714, 8.733, 15.483], [1.258, 0.463, 10.69], [8.842, 7.303, 12.587], [3.713, 1.004, 17.609], [8.883, 6.127, 16.84], [2.025, 2.909, 18.034], [7.642, 6.292, 14.982], [10.421, 1.606, 16.127], [5.093, 2.95, 17.849], [7.698, 8.495, 13.823], [3.559, 9.465, 11.423], [7.988, 4.439, 17.693], [7.918, 7.789, 17.739], [7.34, 9.741, 17.198], [5.911, 2.101, 11.504], [0.289, 9.685, 16.709], [2.131, 7.321, 10.819]]}, "structure_after_r2SCAN": {"cell_angstrom": [10.5, 10.5, 30.0], "elements": "O O Si O Si Si Si O O O O Si O O O O O O O Si O Si O Si O Si Si O O Si O Si O O O O O Si O O Si O Si Si O O Si O O O O Si Si O O O Si O Si O O O O O O O O Si O Si Si O O O O O Hf O O Hf Hf Hf O O Hf O O O O O Hf O O Hf Hf Hf Hf O O O O O Hf O Hf O O O Hf O O O O O O O Hf Hf Hf Hf Hf O Hf Hf O O O O O O Hf O O Hf O O O Hf O O Hf O O O O O O Zr O O O Na Zr O O O O Zr O O O Zr Zr Zr Na", "tags": "101011100100100101101010100100100100001110111010000001001110011101100010112121111111211222211212121111211221211222221111112121111111211112211111111111111111111111111", "positions_angstrom": [[2.646, 1.12, 12.764], [4.858, 1.587, 7.937], [5.019, 6.892, 9.806], [4.294, 5.002, 7.016], [2.454, 0.582, 14.318], [2.744, 0.412, 11.34], [6.679, 1.221, 14.425], [9.667, 4.363, 6.42], [8.791, 8.791, 8.563], [0.897, 3.766, 13.996], [9.619, 6.216, 8.083], [8.195, 3.984, 7.041], [4.188, 6.128, 10.955], [8.882, 0.385, 5.469], [7.023, 5.058, 6.685], [10.231, 2.776, 10.278], [2.601, 3.229, 6.204], [4.963, 6.637, 14.981], [10.032, 1.27, 12.446], [2.325, 1.642, 6.305], [1.657, 6.387, 14.06], [7.65, 1.052, 6.315], [5.74, 2.005, 13.376], [9.894, 7.629, 8.82], [5.688, 8.646, 13.084], [5.708, 5.776, 7.272], [1.197, 8.036, 6.544], [0.594, 5.586, 11.96], [0.794, 8.129, 8.141], [0.125, 5.529, 6.99], [5.752, 8.12, 10.52], [8.999, 10.402, 8.569], [2.305, 1.253, 7.908], [4.878, 3.635, 11.102], [0.942, 1.291, 5.562], [7.701, 0.554, 7.867], [5.988, 5.991, 8.86], [3.509, 1.893, 8.815], [5.903, 0.079, 11.171], [9.199, 9.455, 14.936], [4.464, 4.88, 12.016], [0.524, 9.231, 5.691], [5.222, 9.213, 11.621], [6.094, 5.568, 14.586], [2.551, 1.792, 15.372], [8.339, 3.732, 8.638], [1.523, 5.019, 13.211], [3.242, 3.494, 8.824], [4.696, 9.592, 7.381], [5.389, 7.23, 6.611], [7.774, 2.646, 6.262], [4.857, 0.524, 6.68], [4.173, 8.086, 7.288], [8.851, 5.111, 10.824], [3.883, 7.493, 8.782], [3.593, 0.827, 5.696], [8.809, 3.616, 10.192], [1.969, 6.335, 18.106], [9.687, 6.302, 11.546], [1.544, 5.079, 7.65], [6.196, 0.616, 5.781], [7.722, 2.739, 10.984], [3.666, 1.32, 10.311], [10.208, 7.363, 10.374], [0.556, 6.672, 5.923], [9.245, 0.362, 10.078], [5.712, 5.23, 13.004], [10.387, 0.167, 6.049], [2.803, 8.039, 6.428], [2.924, 4.26, 7.419], [10.343, 1.251, 10.891], [10.269, 0.291, 7.659], [4.748, 2.756, 21.141], [8.202, 0.877, 21.552], [5.809, 4.502, 22.582], [2.959, 7.844, 16.17], [1.534, 6.248, 23.559], [7.945, 2.138, 14.964], [0.149, 0.79, 20.122], [1.113, 6.255, 19.901], [3.652, 7.696, 18.066], [3.554, 4.397, 17.917], [5.952, 0.857, 15.821], [8.192, 8.101, 21.602], [9.22, 1.0, 23.337], [2.816, 4.454, 19.826], [0.149, 8.118, 20.046], [5.808, 1.002, 22.59], [8.006, 2.75, 23.684], [2.864, 8.0, 23.52], [6.697, 6.254, 21.964], [1.746, 9.69, 17.835], [6.126, 4.217, 15.436], [1.535, 9.746, 23.563], [3.84, 8.015, 21.747], [6.698, 2.751, 21.964], [1.198, 2.666, 19.798], [8.004, 6.244, 23.679], [7.549, 0.109, 13.554], [0.227, 4.505, 20.336], [7.416, 1.193, 17.84], [9.64, 6.15, 18.737], [9.221, 4.5, 23.324], [9.323, 9.963, 17.977], [6.695, 2.898, 16.833], [2.86, 0.998, 23.51], [-0.217, 2.742, 22.621], [4.642, 6.062, 18.055], [6.698, 9.752, 21.967], [8.209, 4.478, 21.624], [2.231, 6.299, 21.671], [8.003, 9.746, 23.69], [-0.218, 6.248, 22.623], [-0.218, 9.746, 22.632], [5.807, 8.002, 22.591], [0.495, 4.495, 24.397], [3.798, 4.492, 21.678], [3.784, 1.019, 21.654], [9.499, 0.856, 14.28], [8.708, 4.4, 19.608], [1.501, 6.376, 16.014], [7.447, 6.248, 20.056], [9.22, 8.0, 23.333], [8.6, 7.869, 19.562], [2.862, 4.502, 23.509], [2.881, 8.103, 19.862], [9.741, 2.731, 18.937], [2.319, 9.728, 21.731], [4.786, 9.757, 21.113], [2.737, 0.99, 19.825], [4.701, 8.569, 15.236], [4.738, 6.26, 21.159], [0.494, 1.0, 24.406], [8.647, 1.082, 19.494], [3.628, 10.011, 14.491], [2.62, 4.651, 16.14], [1.011, 10.333, 14.52], [1.533, 2.747, 23.557], [0.493, 7.994, 24.404], [7.354, 9.636, 19.659], [1.466, 9.814, 19.837], [-0.108, 7.619, 16.404], [7.4, 2.752, 20.013], [2.236, 2.737, 21.69], [3.01, 4.647, 12.657], [4.985, 9.116, 17.384], [-0.082, 4.983, 16.25], [1.092, 3.119, 15.965], [6.7, 8.827, 15.525], [1.272, 0.443, 10.653], [8.876, 7.236, 12.578], [3.568, 1.029, 17.471], [8.791, 6.113, 16.748], [1.869, 2.919, 17.925], [7.574, 6.351, 14.864], [10.331, 1.483, 16.021], [4.951, 3.016, 17.719], [7.775, 8.435, 13.892], [3.538, 9.45, 11.44], [7.875, 4.426, 17.613], [7.82, 7.779, 17.653], [6.989, 9.724, 17.39], [5.966, 2.042, 11.457], [0.197, 9.65, 16.559], [2.096, 7.374, 10.982]]}, "run_times": ["melt and quench of 2 cells with the learned potential PET-MAD, 64 runs (165 atoms): 2,110 to 6,546 s each on 4 vCPUs (AMD EPYC, Intel Xeon).", "r²SCAN relaxation, 128 runs (165 atoms): 109 to 1,124 s each on 16 vCPUs (AMD EPYC, Intel Xeon).", "HSE06 single point, 4 runs (165 atoms): 453 to 757 s each on 16 vCPUs (AMD EPYC)."]}